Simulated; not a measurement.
{"formula": "LaCuOS", "space_group": "P4/nmm", "property": "Seebeck coefficient against doping and temperature", "of": {"carriers": "holes"}, "method": {"name": "Boltzmann equation at a constant relaxation time, on HSE06's bands with spin–orbit coupling, as our own script fitted them to its levels and r²SCAN's", "program": "The DFT code and BoltzTraP2 26.3.1", "known_error": "In our only tests with gaps over 1 eV in r²SCAN, on three oxides and TiCoSb, whose gaps reach 2.2 eV, it fell short of all 14 measured coefficients, typically by a third. Our checks add no k-points between the lines that a note describes, so a value can occasionally be off by several times what they show, above all where many bands cross near an edge, as in a supercell."}, "notes": ["Each mass is that of one parabolic band with as many holes and the same conductivity or Seebeck coefficient.", "The values without an axis are for grains of all orientations side by side.", "While one sign of carrier conducts, the coefficient depends on how the relaxation time changes with energy, and not on its length. The second set of values has scattering in proportion to the density of states, which in doped crystals missed measurements by more, nearly always falling short, and sometimes had the wrong sign.", "The highest power factor is sought among the dopings of 10¹⁷ to 10²¹ per cm³ that give the coefficient the carriers' own sign, and leave the Fermi level within 0.5 eV of the gap.", "Doping only moves the Fermi level in the static crystal's bands, which is crude at 10²¹ per cm³. Phonon drag and polarons are left out, and whether the crystal can be so doped or so heated isn't calculated.", "The remaining notes are on the crystal's structure and ground state.", "r²SCAN puts Cu's and Ag's filled d levels too high, so such a compound's gap is typically 0.6 to 1.1 eV too narrow, and can close."], "structure": {"origin_choice": 2, "cell": {"a": 3.98, "c": 8.536}, "sites": [["La", "2c", 0.25, 0.25, 0.3515], ["Cu", "2a", 0.75, 0.25, 0], ["O", "2b", 0.75, 0.25, 0.5], ["S", "2c", 0.25, 0.25, 0.8419]], "relaxed_in": "r²SCAN", "starting_structure": "a measured one from the Crystallography Open Database"}, "values": {"net_doping_per_cm3": [1e+18, 1e+19, 1e+20, 1e+21], "seebeck_coefficient_microvolt_per_K": {"300 K": [589, 392, 205, 59], "600 K": [679, 481, 285, 109], "900 K": [728, 530, 333, 149]}, "seebeck_coefficient_with_scattering_by_density_of_states_microvolt_per_K": {"300 K": [521, 325, 146, 42], "600 K": [625, 427, 235, 78], "900 K": [680, 482, 286, 109]}, "seebeck_coefficient_by_axis_microvolt_per_K": {"a": {"300 K": [593, 396, 208, 60], "600 K": [682, 484, 288, 109], "900 K": [730, 531, 334, 148]}, "c": {"300 K": [554, 356, 165, 14], "600 K": [634, 436, 241, 99], "900 K": [712, 514, 320, 173]}}, "conductivity_over_relaxation_time_1e18_per_ohm_m_s": {"300 K": [0.028, 0.27, 2.6, 21], "600 K": [0.023, 0.23, 2.2, 19], "900 K": [0.02, 0.2, 2.0, 17]}, "conductivity_over_relaxation_time_by_axis_1e18_per_ohm_m_s": {"a": {"300 K": [0.038, 0.37, 3.6, 30], "600 K": [0.032, 0.32, 3.2, 27], "900 K": [0.028, 0.28, 2.8, 25]}, "c": {"300 K": [0.0076, 0.076, 0.67, 2.3], "600 K": [0.0045, 0.045, 0.41, 2.3], "900 K": [0.0033, 0.033, 0.32, 2.5]}}, "fermi_level_below_the_valence_band_top_eV": {"300 K": [-0.11, -0.05, 0.02, 0.15], "600 K": [-0.28, -0.16, -0.04, 0.14], "900 K": [-0.47, -0.3, -0.11, 0.11]}, "conductivity_mass_in_electron_masses": {"300 K": [1.0, 1.0, 1.1, 1.4], "600 K": [1.2, 1.2, 1.3, 1.5], "900 K": [1.4, 1.4, 1.4, 1.6]}, "seebeck_mass_in_electron_masses": {"300 K": [2.1, 2.1, 2.2, 2.0], "600 K": [2.1, 2.1, 2.1, 2.0], "900 K": [2.1, 2.1, 2.1, 2.0]}, "highest_power_factor_over_relaxation_time_1e10_W_per_m_K2_s": {"300 K": 12, "600 K": 26, "900 K": 39}, "doping_at_that_power_factor_per_cm3": {"300 K": 2e+20, "600 K": 4e+20, "900 K": 8e+20}, "seebeck_coefficient_at_that_power_factor_microvolt_per_K": {"300 K": 145, "600 K": 166, "900 K": 166}, "gap_of_these_bands_eV": 2.88}, "ground_state": {"method": "r²SCAN", "program": "dft", "energy_above_hull_meV_per_atom": 0, "magnetic_order": "none"}, "notes_on_the_results": {"notes": ["The bands are r²SCAN's, corrected by a fit to HSE06's own levels at 83 k-points. Near the edges the fit misses a point that is left out of it by about 23 meV, on average.", "The bands have a gap of 2.88 eV, against a gap of 1.93 eV in r²SCAN with spin–orbit coupling. HSE06 places f bands only roughly, so these results would be unreliable if the narrow f bands of La lay near a band edge, which this calculation doesn't tell.", "Within 0.3 eV of their top, the valence bands have maxima at Γ (one valley, shared by 2 bands) and at Γ (one valley, 0.29 eV lower).", "The sums count the calculated bands' states within 1.2 eV of the band edges, with BoltzTraP2's limit on the Fermi function's argument (fd._FD_XMAX) set to 60. For the second set, our script finds the mean squared velocity at each energy in bins of 0.005 meV, on up to eight randomly shifted k-meshes.", "BoltzTraP2 interpolated the bands from 288 k-points that symmetry leaves distinct, and misses further points near the edges by about 1 meV. The crystal's lattice planes lie up to 8.5 Å apart, so each k-point near a band edge was put on a line of 12 across the zone, at right angles to those planes. As a check, the sums were repeated with lines of half as many, and with a Fourier series that is smoother from one line to the next, each time with other random shifts. That changes the given tables of Seebeck coefficients and conductivities by 1% or less, with a coefficient's size taken as at least 86 μV/K and at most 500."]}, "run_times": {"this_property": ["r²SCAN+SOC single point with band energies, 4 runs (8 atoms, 64 k-points): from 10 s (bands at 40 k-points) to 20 s (bands at 154 k-points) on 16 vCPUs, summing to 57 s.", "r²SCAN+SOC single point with band energies, 2 runs (8 atoms, 64 k-points): 22 s (bands at 10 k-points) and 33 s (bands at 25 k-points) on 4 vCPUs (AMD EPYC).", "Gaussian-process model of a hybrid's correction to the bands, 5 runs: 1 to 2 s each on 4 vCPUs (Intel Xeon), summing to 6 s.", "HSE06+SOC single point with band energies, 4 runs (8 atoms, 36 k-points, light settings): from 70 s (bands at 17 k-points) to 86 s (bands at 22 k-points) on 16 vCPUs (AMD EPYC), summing to 5.1 min.", "BoltzTraP2, band interpolation and Boltzmann transport, 3 runs (8 atoms, 8 bands): from 20 s (221 irreducible k-points) to 21 s (288 irreducible k-points) on 4 vCPUs (AMD EPYC), summing to 62 s.", "BoltzTraP2, band interpolation and search for valleys (8 atoms, 8 bands, 140 irreducible k-points): 5 s on 4 vCPUs (AMD EPYC).", "Together these used 1.8 vCPU-hours."]}}